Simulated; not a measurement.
{"formula": "TaCoB2", "space_group": "Pnma", "property": "electric field gradients and quadrupole couplings", "method": {"name": "r²SCAN", "program": "dft", "known_error": "In our tests on 74 crystals, 83 quadrupole couplings of various elements lay typically 10% from the measured ones, and within 25% four times in five, though small ones can be far off."}, "notes": ["The gradients are for atoms at rest. Vzz is the tensor's principal value of largest size. A coupling is the size of eQVzz/h, for the isotope's tabulated quadrupole moment Q (Stone, IAEA, INDC(NDS)-0833, 2021). A site's number counts its element's sites in the structure's order.", "Spin–orbit coupling is left out, which can move the gradients at and beside Ta. In our tests it moved some heavy elements' by next to nothing, and Bi's in Bi₂Se₃ by over half.", "The remaining notes are on the crystal's structure and ground state.", "r²SCAN puts the magnetic metals Cr, Fe and Co too low in energy beside many of their compounds, so one that has been made can seem unstable, most of all where that element is among its competing phases."], "caution": "Some of these results are doubtful; see the notes after them.", "structure": {"cell": {"a": 5.902, "b": 3.141, "c": 8.107}, "sites": [["Ta", "4c", 0.1373, 0.25, 0.1325], ["Co", "4c", 0.4919, 0.25, 0.8863], ["B", "4c", 0.1642, 0.25, 0.8292], ["B", "4c", 0.232, 0.25, 0.4247]], "relaxed_in": "r²SCAN", "starting_structure": "a calculated one from the Materials Project"}, "values": {"sites": {"Ta": {"Vzz_1e21_V_per_m2": 7.09, "asymmetry": 0.43, "isotope": "181Ta", "quadrupole_coupling_size_MHz": 544, "highest_NQR_line_MHz": 114}, "Co": {"Vzz_1e21_V_per_m2": -2.28, "asymmetry": 0.46, "isotope": "59Co", "quadrupole_coupling_size_MHz": 23.1, "highest_NQR_line_MHz": 4.85}, "B1": {"Vzz_1e21_V_per_m2": -0.57, "asymmetry": 0.18, "Vzz_axis": "at 61° to its shortest bond (to B)", "isotope": "11B", "quadrupole_coupling_size_MHz": 0.562, "highest_NQR_line_MHz": 0.282}, "B2": {"Vzz_1e21_V_per_m2": -0.3, "asymmetry": 0.3, "Vzz_axis": "at 60° to its shortest bond (to B)", "isotope": "11B", "quadrupole_coupling_size_MHz": 0.298, "highest_NQR_line_MHz": 0.151}}}, "ground_state": {"method": "r²SCAN", "program": "dft", "energy_above_hull_meV_per_atom": 18, "magnetic_order": "none"}, "notes_on_the_results": {"notes": ["By Löwdin's projections, B1's p orbital along the axis of Vzz holds 0.97 electrons, and the two across it 0.88 each on average; B2's p orbital along the axis of Vzz holds 0.95 electrons, and the two across it 0.89 each on average. These counts move charge from anions to cations, so they compare only between sites with like neighbours, and to about 0.03 electron. So small an imbalance says little about the gradient.", "At Ta and Co, a coarser mesh of k-points may change the gradient by up to a quarter, or by 0.04 × 10²¹ V/m² where it is small.", "The remaining notes are on the crystal's structure and ground state.", "The crystal lies 18 meV per atom above another structure of this formula, one from our own calculations in space group Pnma too but with its atoms arranged differently."]}, "run_times": {"this_property": ["r²SCAN single point with electric field gradients, 2 runs (16 atoms): 12 s (576 k-points) and 15 s (1,200 k-points) on 16 vCPUs (Intel Xeon).", "r²SCAN single point (16 atoms, 576 k-points): 9 s on 16 vCPUs (AMD EPYC).", "Together these used 9.6 vCPU-minutes."]}}